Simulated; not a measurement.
{"material": "amorphous Sb₁₈Ge₁₄Te₅₁Se₁₇", "family": "infrared chalcogenide glasses", "design": {"base": "Te", "second": "Ge", "second_percent": 14, "third": "Se", "third_percent": 17, "fourth": "Sb", "fourth_percent": 18}, "nominal_atomic_percent": {"Ge": 14.0, "Sb": 18.0, "Se": 17.0, "Te": 51.0}, "method": "A learned potential (a NEP) cooled 6 melts of about 100 atoms (starting temperature 1200 K) at 0.7 K/ps, under 0.3 GPa, and another, PET-MAD, annealed them. r²SCAN+rVV10 then relaxed each glass's atoms and volume at 0 K. The melts were cooled under a load, which was chosen to bring six trial glasses near their measured densities. So fast a quench leaves more disorder than a real glass has, and the composition may really crystallise or unmix. VASP then calculated the cells in r²SCAN+rVV10 at one k-point, without spin. A cell counts as relaxed if no force is over 0.15 eV/Å. A learned potential proposes how the ions follow a strain or a field, and directions in which it slides are pinned. That can leave one cell's modulus a fifth too high. The moduli are Voigt's averages, an upper bound. Neighbours are counted within 0.4 Å of the sum of their covalent radii but not across four-membered rings, and their means are over the atoms. The mean bond length averages each kind of bond's median. The formation energy is from the elements' crystals and molecules, whose runs had their own cutoff and k-meshes, with no correction. The electrons' responses are plain r²SCAN's. The spectrum is of independent electrons on a finer mesh, with the empty bands raised by HSE06's shift. Tauc's line is fitted where α is 100,000 to 400,000 per cm. The index is at 1550 nm, from that spectrum alone. The index leaves out the defects' absorption, below the Tauc gap or under 0.25 eV in r²SCAN. A nearly gapless cell's index can be a fifth from the others'.", "check_against_measurements": {"summary": "Against measurements on chalcogenide films and glasses, this method's mean error, and its root-mean-square error in a change, were: density 3% low and 4% (32 cases, and 1 with no value); Young's modulus 14% low and 20% (32 cases); index 7% high and 11% (18 cases); dielectric constant κ 4% high and 24% (8 cases, and 2 with no value); Tauc gap 22% low and 29% (27 cases). Over amorphous materials of all sorts, they were 1% high and 2% for 50 bond lengths, and 1% high and 13% for 53 coordination numbers. Between like materials the Tauc gap did no better than predicting no change. There were too few cases to judge dielectric constant κ. No formation energy or thermal conductivity was compared.", "properties": {"density": {"bar": "met", "least_change_taken_as_resolved": "10%"}, "Young's modulus": {"bar": "missed, with an error in a change of 20%, against a bar of 13% and 44% for predicting no change", "least_change_taken_as_resolved": "22%"}, "refractive index": {"bar": "missed, with an error in a change of 11%, against a bar of 3.5% and 22% for predicting no change", "least_change_taken_as_resolved": "13%"}, "mean bond length": {"bar": "missed, with an error in a change of 2.7% among films, against a bar of 2% and 22% for predicting no change", "least_change_taken_as_resolved": "4%"}, "mean coordination number": {"bar": "missed, with an error in a change of 13% (15% among films), against a bar of 10% and 69% for predicting no change", "least_change_taken_as_resolved": "17%"}}, "failed": {"Tauc gap, between like materials": "an error in a change of 29%, against a bar of 9% and 24% for predicting no change"}}, "remarks": ["Tauc's line is fitted to the cells' mean r²SCAN spectrum of independent electrons, raised by that much, where α is 100,000 to 400,000 cm⁻¹."], "caution": "Some of these results are doubtful; see the notes after them.", "density_g_per_cm3": {"mean": 5.426, "standard_error": 0.037, "cells": 6}, "youngs_modulus_gpa": {"mean": 19.868, "standard_error": 0.472, "cells": 6}, "refractive_index": {"mean": 4.2, "standard_error": 0.224, "cells": 4}, "static_dielectric_constant": {"mean": 27.909, "standard_error": 3.476, "cells": 4}, "tauc_gap_ev": {"mean": 0.785, "standard_error": 0.075, "cells": 4}, "mean_coordination": {"mean": 2.57, "standard_error": 0.011, "cells": 6}, "mean_bond_length_angstrom": {"mean": 2.708, "standard_error": 0.006, "cells": 6}, "formation_energy_ev_per_atom": {"mean": -0.024, "standard_error": 0.001, "cells": 6}, "reuss_lower_bound_on_youngs_modulus_gpa": 18.194, "neighbours": {"Ge": {"Ge": {"number": 0.095, "median_distance_angstrom": 2.503}, "Sb": {"number": 0.036, "median_distance_angstrom": 2.75}, "Se": {"number": 1.405, "median_distance_angstrom": 2.395}, "Te": {"number": 2.262, "median_distance_angstrom": 2.632}}, "Sb": {"Ge": {"number": 0.028, "median_distance_angstrom": 2.75}, "Sb": {"number": 0.037, "median_distance_angstrom": 3.037}, "Se": {"number": 0.769, "median_distance_angstrom": 2.634}, "Te": {"number": 2.389, "median_distance_angstrom": 2.886}}, "Se": {"Ge": {"number": 1.157, "median_distance_angstrom": 2.395}, "Sb": {"number": 0.814, "median_distance_angstrom": 2.634}, "Te": {"number": 0.088, "median_distance_angstrom": 2.641}}, "Te": {"Ge": {"number": 0.621, "median_distance_angstrom": 2.632}, "Sb": {"number": 0.843, "median_distance_angstrom": 2.886}, "Se": {"number": 0.029, "median_distance_angstrom": 2.641}, "Te": {"number": 0.68, "median_distance_angstrom": 2.829}}}, "spectrum": {"note": "Near and below the gap it includes the defect states that so fast a quench leaves.", "photon_energy_ev": [0.3, 0.8, 1.3, 1.8, 2.3, 2.8, 3.3, 3.8], "epsilon_2": [0.0, 2.966, 6.035, 11.301, 14.774, 15.52, 14.625, 12.635]}, "notes_on_the_results": {"remarks": ["Cell 1's response to a field is kept, but is doubtful. Its gap in r²SCAN is under 0.25 eV on the spectrum's finer mesh, and defect levels often inflate such a cell's ε∞, which here is 14.9.", "Where a cell's gap on that mesh is over 0.25 eV, ε∞ is 12.6, 13.6, 18.8.", "HSE06's highest filled and lowest empty levels at Γ, which may be a defect's, lie 0.60, 0.96, 0.83, 0.76 eV apart in the cells. It puts the six levels on each side of the gap 0.34 eV further apart, on average, than r²SCAN does.", "The cells' own indices are 4.073, 3.822, 4.055, 4.816, and those cells' mean density is 5.398 g/cm³.", "These cells' mean spectrum absorbs at the index's wavelength (α is about 30,000 cm⁻¹), so that figure is the real part."]}, "run_times": ["melt and quench on a learned NEP in LAMMPS, and an anneal on PET-MAD-S 1.6, 6 runs (100 atoms): 845 to 941 s each on 4 vCPUs (AMD EPYC, Intel Xeon).", "r²SCAN+rVV10 relaxation in VASP, 6 runs (100 atoms): 514 to 1,586 s each on 16 vCPUs (AMD EPYC, Intel Xeon).", "r²SCAN response to a field in VASP, 4 runs (100 atoms): 1,317 to 5,412 s each on 16 vCPUs (AMD EPYC, Intel Xeon).", "r²SCAN+rVV10 force constants in VASP, 4 runs (100 atoms): 605 to 1,102 s each on 16 vCPUs (AMD EPYC).", "r²SCAN+rVV10 elastic constants in VASP, 6 runs (100 atoms): 1,026 to 1,437 s each on 16 vCPUs (AMD EPYC, Intel Xeon).", "HSE06 levels in VASP, 4 runs (100 atoms): 170 to 281 s each on 16 vCPUs (AMD EPYC, Intel Xeon).", "r²SCAN optical spectrum in VASP, 4 runs (100 atoms): 414 to 620 s each on 16 vCPUs (Intel Xeon)."]}